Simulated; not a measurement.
{"formula": "Y2Sc5Zr", "space_group": "Pbam", "property": "plasma frequency and Fermi velocity", "method": {"name": "r²SCAN", "program": "The DFT code and BoltzTraP2 26.3.1", "known_error": "In our tests on 28 metals, its plasma frequencies missed the measured ones by 13% in the median and were mostly too high, most of all in the magnets Fe and FeSn, at 1.7 and 2.6 times the measured."}, "notes": ["BoltzTraP2 interpolated the bands from 600 irreducible k-points. The sums over the Fermi surface are at 300 K, without spin–orbit coupling. The plasma frequency is Drude's, unscreened. All electrons are taken to have one mean free path λ, which isn't calculated. Correlations that make electrons heavier are left out.", "These are the figures of the magnetic order that is given, and can change much with that order."], "caution": "The crystal's structure or ground state is in some doubt; see the notes after the results.", "values": {"plasma_frequency_eV": 1.87, "rms_fermi_velocity_1e5_m_per_s": 1.74, "resistivity_times_mean_free_path_1e-16_ohm_m2": 26.5, "lowest_plasma_frequency_eV": 1.54, "highest_plasma_frequency_eV": 2.25, "resistivity_times_mean_free_path_along_best_axis_1e-16_ohm_m2": 18.5, "resistivity_times_mean_free_path_along_worst_axis_1e-16_ohm_m2": 36.3}, "structure": {"cell": {"a": 6.701, "b": 13.369, "c": 4.763}, "sites": [["Y", "4g", 0.2471, 0.3782, 0], ["Sc", "2b", 0, 0, 0.5], ["Sc", "4g", 0.2416, 0.6224, 0], ["Sc", "4h", 0.0019, 0.255, 0.5], ["Zr", "2d", 0, 0.5, 0.5]], "relaxed_in": "r²SCAN", "starting_structure": "a calculated one from the Alexandria database"}, "ground_state": {"method": "r²SCAN", "program": "dft", "energy_above_hull_meV_per_atom": 111, "magnetic_order": "antiferromagnetic", "kind_of_order_is_decided_in_this_method": false}, "notes_on_the_results": {"notes": ["The plasma frequency is 2.25 eV along c, 1.74 along a and 1.54 along b, with a root mean square of 1.87. On their own k-mesh, these sums have 1.18 states per eV and atom at the Fermi level.", "The resistivity times λ is 18.5 × 10⁻¹⁶ Ω m² along c, 31.7 along a and 36.3 along b, with a harmonic mean of 26.5.", "The remaining notes are on the crystal's structure and ground state.", "The magnetic order is undecided, since the lowest states are too close to rank with confidence. DFT often gives a metal weak moments that the real one lacks, so this one's may not be real."]}, "run_times": {"this_property": ["r²SCAN single point with band energies, 8 runs (16 atoms, 216 k-points, spin-polarised): from 2.9 min (bands at 42 k-points) to 4.9 min (bands at 231 k-points) on 16 vCPUs (Intel Xeon), summing to 32 min.", "BoltzTraP2, band interpolation and Boltzmann transport, 4 runs (16 atoms, 36 bands): from 5 s (42 irreducible k-points) to 8 s (600 irreducible k-points) on 4 vCPUs (AMD EPYC), summing to 25 s.", "Together these used 8.6 vCPU-hours."]}}